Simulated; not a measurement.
{"formula": "CuTi(PO4)2", "space_group": "P2_1/m", "property": "refractive index and optical absorption", "method": {"name": "r²SCAN by independent particles, moved to HSE06's gap, without excitons, local fields, phonons or spin–orbit coupling", "program": "dft", "known_error": "We have no test on magnets, and in our tests on 54 other crystals with direct gaps over 1.2 eV, it missed the refractive index measured below the gap by 3% on average."}, "notes": ["The onsets share the error of HSE06's gap. In our tests on nine magnetic oxides of copper, HSE06's gap was always wider than the measured one, by 1.4 eV on average.", "The remaining notes are on the crystal's structure and ground state.", "r²SCAN can choose the wrong magnetic order, or give one to a crystal that really has none."], "caution": "Some of these results are doubtful; see the notes after them.", "structure": {"cell": {"a": 4.882, "b": 5.909, "c": 9.766, "beta": 91.17}, "sites": [["Cu", "2e", 0.0968, 0.25, 0.2125], ["Ti", "2e", 0.4546, 0.25, 0.7222], ["P", "2e", 0.5801, 0.25, 0.4013], ["P", "2e", 0.8915, 0.25, 0.9039], ["O", "2e", 0.191, 0.25, 0.8632], ["O", "2e", 0.271, 0.25, 0.3839], ["O", "2e", 0.6496, 0.25, 0.5563], ["O", "2e", 0.8624, 0.25, 0.0564], ["O", "4f", 0.2706, 0.5541, 0.1687], ["O", "4f", 0.2881, 0.5393, 0.6661]], "relaxed_in": "r²SCAN", "starting_structure": "a calculated one from the Materials Project"}, "values": {"refractive_index_at_long_wavelengths": 1.81, "electronic_permittivity": 3.29, "refractive_index_at_589_nm": 1.85, "refractive_index_at_589_nm_by_polarisation": {"along a": 1.81, "at 18° from c": 1.87, "at 18° from b": 1.88}, "birefringence_at_long_wavelengths": 0.057, "birefringence_at_589_nm": 0.07, "abbe_number": 30, "onset_of_direct_absorption_at_1_per_μm_eV": 4.1, "onset_above_band_gap_eV": 0.03, "onset_of_direct_absorption_at_10_per_μm_eV": 4.13, "direct_absorption_at_589_nm_per_μm": 0, "efficiency_of_an_ideal_solar_cell_0.5_μm_thick_by_direct_absorption_percent": 0.0}, "ground_state": {"method": "r²SCAN", "program": "dft", "energy_above_hull_meV_per_atom": 25, "magnetic_order": "antiferromagnetic"}, "notes_on_the_results": {"notes": ["Every transition is moved up by 2.44 eV, which makes the least direct gap 4.10 eV, as in HSE06. The band gap in HSE06 is 4.08 eV, and without phonons nothing is absorbed between the two.", "The transition across r²SCAN's least direct gap is weak: its Kane energy 2|p|²/m is 0.03 eV, as a mean over polarisations. That is summed over the 2 transitions within about 0.03 eV of the lowest. No transition at that point up to 3.0 eV higher has a mean Kane energy of 1 eV. But absorption is strong just above that gap, so the transition across the least direct gap doesn't describe the edge.", "Some polarisation reaches 1 per μm at 4.10 eV, and at 4.47 eV all of them do, a spread of 0.37 eV. The first polarisation lies at 5° from b and the last at 36° from a, 59° apart. In between, the strongest absorption falls back to 0.75 per μm, at 4.33 eV.", "Up to 11 eV, the mean ε₂, smoothed, has 5 peaks, of which the lowest in energy and the most prominent are 1.0 at 4.7 eV, 2.5 at 6.1 eV, 2.8 at 6.8 eV and 1.7 at 10.3 eV.", "The shift exceeds the gap that it corrects, so the strength of the absorption near the edge is uncertain. Where that absorption is strong, the index is uncertain too, even at long wavelengths. In a magnet one shift for all transitions is crude, and those within an ion's own shell, which colour many such crystals, are missing.", "The remaining notes are on the crystal's structure and ground state.", "Learned potentials relaxed some other structures of this formula and put them higher, and DFT didn't calculate them, so one may still be lower.", "Without a U, the gap in r²SCAN of a compound with moments on an open d shell can be several times too narrow."]}, "run_times": {"this_property": ["HSE06 single point with band energies (48 atoms, 18 k-points, bands at 6 k-points, spin-polarised): 94 s on 32 vCPUs (AMD EPYC).", "r²SCAN single point with independent-particle optics, 2 runs (48 atoms, 64 k-points, spin-polarised): 1.7 min (1 k-point for the optics, 85 empty bands) and 2.0 h (148 empty bands) on 16 vCPUs (AMD EPYC).", "Together these used 34 vCPU-hours."]}}